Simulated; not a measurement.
{"material": "amorphous Sb₂₁In₂₀Ge₆Se₅₃", "family": "selector and phase-change alloys", "design": {"base": "Se", "second": "Ge", "second_percent": 6, "third": "Sb", "third_percent": 21, "fourth": "In", "fourth_percent": 20}, "nominal_atomic_percent": {"Ge": 6.0, "In": 20.0, "Sb": 21.0, "Se": 53.0}, "method": "One cell of this glass, which learned potentials quenched from the melt and DFT then relaxed. One cell's values scatter about the glass's. The melts were cooled under a load, which was chosen to bring six trial glasses near their measured densities. So fast a quench leaves more disorder than a real glass has, and the composition may really crystallise or unmix. VASP then calculated the cells in r²SCAN+rVV10 at one k-point, without spin. A cell counts as relaxed if no force is over 0.15 eV/Å. A learned potential proposes how the ions follow a strain or a field, and directions in which it slides are pinned. That can leave one cell's modulus a fifth too high. The moduli are Voigt's averages, an upper bound. Neighbours are counted within 0.4 Å of the sum of their covalent radii but not across four-membered rings, and their means are over the atoms. The mean bond length averages each kind of bond's median. The formation energy is from the elements' crystals and molecules, whose runs had their own cutoff and k-meshes, with no correction. The electrons' responses are plain r²SCAN's. The spectrum is of independent electrons on a finer mesh, with the empty bands raised by HSE06's shift. Tauc's line is fitted where α is 100,000 to 400,000 per cm. The index is at 1550 nm, from that spectrum alone. The index leaves out the defects' absorption, below the Tauc gap or under 0.25 eV in r²SCAN. A nearly gapless cell's index can be a fifth from the others'.", "check_against_measurements": {"summary": "Against measurements on chalcogenide films and glasses, this method's mean error, and its root-mean-square error in a change, were: density 3% low and 4% (32 cases, and 1 with no value); Young's modulus 14% low and 20% (32 cases); index 7% high and 11% (18 cases); dielectric constant κ 4% high and 24% (8 cases, and 2 with no value); Tauc gap 22% low and 29% (27 cases). Over amorphous materials of all sorts, they were 1% high and 2% for 50 bond lengths, and 1% high and 13% for 53 coordination numbers. Between like materials the Tauc gap did no better than predicting no change. There were too few cases to judge dielectric constant κ. No formation energy or thermal conductivity was compared.", "properties": {"density": {"bar": "met", "least_change_taken_as_resolved": "10%"}, "Young's modulus": {"bar": "missed, with an error in a change of 20%, against a bar of 13% and 44% for predicting no change", "least_change_taken_as_resolved": "22%"}, "refractive index": {"bar": "missed, with an error in a change of 11%, against a bar of 3.5% and 22% for predicting no change", "least_change_taken_as_resolved": "13%"}, "mean bond length": {"bar": "missed, with an error in a change of 2.7% among films, against a bar of 2% and 22% for predicting no change", "least_change_taken_as_resolved": "4%"}, "mean coordination number": {"bar": "missed, with an error in a change of 13% (15% among films), against a bar of 10% and 69% for predicting no change", "least_change_taken_as_resolved": "17%"}}, "failed": {"Tauc gap, between like materials": "an error in a change of 29%, against a bar of 9% and 24% for predicting no change"}}, "atoms_in_the_cell": {"Ge": 6, "In": 20, "Sb": 22, "Se": 54}, "density_g_per_cm3": 5.398, "youngs_modulus_gpa": 28.348, "mean_coordination": 3.294, "mean_bond_length_angstrom": 2.709, "formation_energy_ev_per_atom": -0.318, "static_dielectric_constant": 29.389, "refractive_index": 3.53, "tauc_gap_ev": 0.991, "bulk_modulus_gpa": 24.419, "shear_modulus_gpa": 10.849, "electronic_dielectric_constant": 11.278, "hse06_gap_between_levels_at_gamma_ev": 0.992, "failures": [], "structure_from_the_learned_potential": {"cubic_cell_side_angstrom": 14.316, "positions_angstrom": {"Ge": [[11.826, 5.058, 0.588], [4.811, 11.448, 13.632], [2.777, 2.6, 9.227], [8.856, 10.502, 9.821], [13.095, 7.938, 3.763], [10.647, 5.601, 9.528]], "In": [[3.943, 8.982, 7.742], [12.959, 2.11, 9.136], [6.476, 13.215, 6.679], [13.96, 5.843, 11.98], [7.231, 7.003, 8.404], [3.908, 13.338, 9.036], [6.735, 3.974, 14.191], [5.317, 0.49, 12.103], [1.647, 9.081, 13.195], [13.556, 2.582, 3.828], [3.138, 3.55, 2.446], [7.32, 12.133, 3.334], [7.608, 2.924, 10.393], [9.146, 4.193, 6.412], [3.33, 4.508, 12.87], [13.615, 14.096, 5.905], [10.11, 5.25, 2.727], [8.618, 10.224, 0.223], [0.717, 10.578, 6.565], [9.924, 0.148, 4.714]], "Sb": [[0.232, 5.543, 3.884], [8.897, 13.346, 12.374], [10.192, 14.192, 9.952], [4.318, 5.074, 7.118], [5.587, 7.94, 12.996], [9.729, 6.623, 11.878], [6.637, 1.49, 3.191], [13.335, 8.922, 0.014], [13.106, 7.336, 7.507], [1.268, 6.167, 6.462], [13.139, 10.239, 10.303], [11.012, 12.337, 7.743], [0.252, 1.739, 13.979], [12.312, 1.363, 12.188], [1.175, 13.304, 12.209], [13.404, 11.621, 3.055], [8.949, 8.676, 4.698], [12.113, 11.956, 13.859], [6.372, 12.838, 10.312], [10.777, 0.134, 14.281], [5.272, 6.914, 4.897], [2.849, 1.082, 5.244]], "Se": [[0.553, 2.116, 6.309], [1.097, 12.419, 4.575], [11.318, 0.748, 6.943], [6.81, 4.427, 7.932], [11.349, 4.128, 4.79], [7.566, 1.67, 12.843], [7.432, 5.19, 11.804], [1.001, 3.468, 12.142], [7.804, 0.653, 8.963], [9.801, 10.788, 12.124], [11.0, 9.659, 8.755], [12.469, 8.138, 11.791], [4.436, 6.895, 9.154], [8.482, 3.492, 1.698], [2.424, 6.025, 2.611], [4.347, 2.591, 0.353], [5.266, 10.637, 11.5], [3.899, 9.481, 0.386], [7.937, 1.792, 5.482], [12.692, 9.455, 5.591], [4.608, 2.915, 10.965], [11.422, 4.467, 12.609], [4.857, 5.939, 0.218], [13.705, 12.456, 8.056], [13.908, 6.319, 0.428], [7.23, 9.551, 2.987], [8.941, 12.098, 5.474], [3.264, 11.432, 7.327], [2.14, 6.863, 11.79], [10.029, 3.347, 9.061], [0.079, 12.584, 0.84], [7.788, 7.789, 0.026], [7.875, 8.328, 10.527], [4.311, 1.344, 7.714], [12.721, 2.896, 1.222], [1.775, 0.259, 9.934], [10.55, 11.199, 1.673], [10.772, 7.876, 2.764], [6.373, 8.717, 6.524], [1.703, 10.943, 11.246], [3.689, 13.541, 13.823], [0.355, 9.285, 2.525], [9.869, 6.645, 7.483], [2.406, 8.374, 5.631], [5.225, 13.608, 3.969], [8.6, 14.24, 2.339], [12.942, 13.277, 11.294], [0.507, 8.815, 8.827], [6.787, 12.118, 0.427], [13.091, 5.257, 9.378], [12.342, 0.118, 3.535], [4.385, 3.152, 4.732], [1.525, 1.527, 2.785], [7.933, 6.176, 4.474]]}}, "structure_relaxed_by_dft": {"cubic_cell_side_angstrom": 14.385, "positions_angstrom": {"Ge": [[11.826, 5.089, 0.656], [4.907, 11.439, 13.66], [2.558, 2.205, 9.539], [8.951, 10.588, 9.801], [12.513, 8.272, 4.372], [10.734, 5.673, 9.486]], "In": [[3.139, 9.066, 8.156], [13.031, 2.271, 9.128], [6.631, 13.829, 6.346], [13.952, 5.871, 11.977], [7.227, 7.193, 8.374], [4.72, 13.124, 8.363], [6.849, 3.903, 14.156], [5.111, 0.395, 11.907], [1.703, 9.022, 13.494], [14.029, 2.685, 3.87], [3.206, 3.392, 2.521], [7.422, 12.231, 3.261], [7.628, 2.91, 10.37], [9.154, 4.507, 6.364], [3.399, 4.466, 13.015], [13.703, 14.172, 5.924], [10.004, 5.268, 2.855], [8.704, 10.213, 0.16], [14.253, 10.54, 6.322], [10.051, 0.251, 4.691]], "Sb": [[0.031, 5.584, 3.784], [9.007, 13.464, 12.442], [10.401, 14.354, 10.072], [4.271, 5.104, 7.389], [5.689, 7.903, 13.038], [9.795, 6.641, 11.873], [6.763, 1.563, 3.086], [13.474, 8.845, 0.307], [13.498, 7.907, 7.257], [1.157, 6.088, 6.381], [13.422, 10.223, 10.493], [11.083, 12.441, 7.882], [0.236, 1.742, 14.147], [12.48, 1.477, 12.211], [1.353, 13.364, 12.557], [13.234, 11.698, 3.05], [8.698, 8.535, 4.689], [12.327, 12.095, 13.702], [6.618, 12.773, 10.429], [10.973, 0.167, 14.294], [4.881, 6.911, 5.089], [2.977, 1.01, 5.428]], "Se": [[0.709, 1.997, 6.485], [0.934, 12.323, 4.63], [11.397, 0.778, 6.949], [6.83, 4.571, 7.963], [11.203, 3.983, 4.804], [7.477, 1.619, 12.784], [7.522, 5.208, 11.774], [1.015, 3.459, 12.356], [7.973, 0.591, 8.995], [9.832, 10.89, 12.119], [11.259, 9.816, 8.886], [12.535, 8.218, 11.992], [4.455, 7.047, 9.238], [8.739, 3.413, 1.478], [2.354, 5.823, 2.622], [4.434, 2.539, 0.388], [5.236, 10.652, 11.499], [4.094, 9.458, 0.412], [7.977, 1.862, 5.428], [11.728, 10.558, 5.124], [4.598, 3.018, 10.979], [11.405, 4.518, 12.702], [5.023, 5.894, 0.21], [13.732, 12.497, 8.111], [13.972, 6.268, 0.389], [7.227, 9.66, 2.854], [8.777, 12.376, 5.567], [3.025, 11.464, 7.303], [2.16, 6.832, 12.021], [10.009, 3.448, 8.964], [0.17, 12.439, 0.703], [7.891, 7.762, 0.013], [7.932, 8.431, 10.539], [4.276, 1.419, 7.897], [12.817, 2.944, 1.293], [2.711, 14.213, 10.39], [10.722, 11.278, 1.425], [10.626, 7.879, 2.75], [6.276, 8.716, 6.432], [1.729, 10.937, 11.613], [3.837, 13.521, 14.03], [14.38, 9.177, 2.928], [9.913, 6.848, 7.514], [2.56, 8.179, 5.628], [5.302, 13.758, 3.79], [8.723, 14.346, 2.279], [13.31, 13.578, 11.224], [0.722, 8.455, 9.344], [6.913, 12.16, 0.298], [13.129, 5.363, 9.358], [12.519, 0.26, 3.531], [4.428, 3.108, 4.847], [1.695, 1.294, 2.847], [7.813, 6.042, 4.373]]}}, "run_times": ["melt and quench on a learned NEP in LAMMPS, and an anneal on PET-MAD-S 1.6, 6 runs (98 to 102 atoms): 743 to 988 s each on 4 vCPUs (Intel Xeon).", "r²SCAN+rVV10 relaxation in VASP, 5 runs (98 to 102 atoms): 397 to 2,450 s each on 16 vCPUs (AMD EPYC, Intel Xeon).", "r²SCAN response to a field in VASP, 4 runs (98 to 102 atoms): 962 to 3,981 s each on 16 vCPUs (AMD EPYC, Intel Xeon).", "r²SCAN+rVV10 force constants in VASP, 4 runs (98 to 102 atoms): 491 to 713 s each on 16 vCPUs (AMD EPYC, Intel Xeon).", "r²SCAN+rVV10 elastic constants in VASP, 5 runs (98 to 102 atoms): 1,035 to 1,447 s each on 16 vCPUs (AMD EPYC, Intel Xeon).", "HSE06 levels in VASP, 4 runs (98 to 102 atoms): 210 to 265 s each on 16 vCPUs (AMD EPYC).", "r²SCAN optical spectrum in VASP, 4 runs (98 to 102 atoms): 496 to 559 s each on 16 vCPUs (AMD EPYC)."]}